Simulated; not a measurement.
{"title": "The residual resistivity of Cu (fcc) with F on sites of Cu, 2.9 for each 100 of all its sites", "composition, at.%": {"Cu": 97.1, "F": 2.9}, "the perfect crystal": "Cu (fcc), Fm-3m (225)", "series": ["The residual resistivity of Cu (fcc) with F on sites of Cu", "The residual resistivity of Cu (fcc) with defects, about 3 for each 100 of all the crystal's sites", "The residual resistivity of metals with F on sites of the host, about 3 for each 100 of all the crystal's sites"], "method": "The Kubo–Greenwood formula, summed by our own script on the levels and velocities of plane-wave PAW DFT in VASP 6.6.1, in r²SCAN, PBEsol and LDA, all on structures that PBEsol relaxed at 520 eV on 2×2×2 k-points. Each method has one self-consistent run on each cell, on 8 other inequivalent k-points, at 400 eV, with a Gaussian smearing of 0.1 eV and the PBE PAW datasets F and Cu. The runs have no spin, and no moments were tried. A periodic cell conducts perfectly by itself, so each one's conductivity, as a mean over directions, was summed with an added scattering rate η of 0.1 to 0.5 eV (a Lorentzian's half width), and fitted to 1/(ρ + aη) + cη. The result is the cells' mean ρ, and the extrapolation is our own. The atoms are at rest, so it leaves out phonons, as well as grain boundaries, surfaces, spin–orbit coupling and localisation beyond the cell.", "structures found by": "Three supercells of different shapes each had 208 Cu sites. In each, 6 random Cu atoms were replaced by F. Each cell was shaken and relaxed on the learned potential PET-MAD, and PBEsol then relaxed its atoms and its cell. The disorder is frozen in, and wasn't annealed. We didn't calculate whether the crystal would hold so much, or would hold it in this form, so a real film may instead have other defects, clusters or a second phase.", "our tests": "We compared about 680 of our results with about 3 defects for each 100 sites, in PBEsol, with the dilute limit by another method and program, which they needn't match exactly. In hosts with ample carriers, about 530 defects with no spin gave a median of 0.99 times that limit, with four fifths between 0.78 and 1.22 times, and all between 0.3 and 2.5. Another 70 weak scatterers, whose limit is under 5 µΩ·cm, gave 0.8 to 2.3 times, and 34 that were run with spin 0.2 to 1.9. In semimetals and other hosts with few carriers, 46 gave 0.1 to 3.3 times. That leaves out the cases that we call unresolved and ten whose guests lay in another place, and no larger amount was compared. The functionals share these errors, so their spread is no bound on them.", "lab check": "This method narrowly passed its lab check on crystals. r²SCAN (or PBEsol, for three with moments) was off by a factor of 1.32 on average, where our limit for passing is 1.35, against the measured residual resistivities of 21 crystals with 2 to 26% of vacancies or solutes. It gave 0.6 to 1.3 times the measured value, but 3.5 times for one nitride whose perfect crystal is unstable. It put in the right order all ten pairs that differ only in amount, and whose measured values differ by over 20%. None had interstitials or exchanged atoms, and none was of NiAl, TiN, Ru, Mo, Rh or Ir.", "doubts": ["Some of these results are doubtful; see the notes after them."], "results": {"r²SCAN": {"the residual resistivity, in µΩ·cm": 11.5, "the same from each cell alone, µΩ·cm": [12.5, 12.2, 9.9], "the same from η of 0.2 to 0.6 eV, µΩ·cm": 12.5, "the same for the perfect crystal, which should give zero, µΩ·cm": 0.0, "states at the Fermi level, per eV and atom": 0.28, "the perfect crystal's states there": 0.29}, "PBEsol": {"the residual resistivity, in µΩ·cm": 11.4, "the same from each cell alone, µΩ·cm": [12.5, 12.1, 9.7], "the same from η of 0.2 to 0.6 eV, µΩ·cm": 12.4, "the same for the perfect crystal, which should give zero, µΩ·cm": 0.0, "states at the Fermi level, per eV and atom": 0.3, "the perfect crystal's states there": 0.31}, "LDA": {"the residual resistivity, in µΩ·cm": 11.4, "the same from each cell alone, µΩ·cm": [12.5, 12.0, 9.8], "the same from η of 0.2 to 0.6 eV, µΩ·cm": 12.4, "the same for the perfect crystal, which should give zero, µΩ·cm": 0.0, "states at the Fermi level, per eV and atom": 0.29, "the perfect crystal's states there": 0.31}}, "the methods' range, as % of their mean": 1, "the resistivity over the number of defects for each 100 of all the sites, µΩ·cm": {"r²SCAN": 4.0, "PBEsol": 4.0, "LDA": 4.0}, "each element's rough share of the states at the Fermi level within the atoms' spheres, in r²SCAN, %": {"Cu": 99, "F": 1}, "the relaxed cells, in PBEsol": {"density, g/cm³": 9.09, "the perfect crystal's density, g/cm³": 9.32, "swelling over the perfect crystal with as many sites, % by volume (unsure by 0.5 points or more)": 0.5, "the largest principal strain of any cell against the perfect crystal, at equal volumes, % (unsure by up to 2 points)": 1.0, "rms move of the atoms from their sites, Å": 0.09, "shortest and typical distance from an atom of the first element to the nearest of the second, Å": {"F–F": [2.45, 3.99], "F–Cu": [2.08, 2.24], "Cu–Cu": [2.43, 2.5]}}, "the first cell": {"vectors, Å": [[3.555, -8.97, 8.903], [3.553, -7.183, -10.69], [12.455, 5.391, 0.004]], "atoms, Å": [["F", 14.12, -0.21, -3.84], ["F", 10.83, -6.91, 6.86], ["F", 3.56, -1.91, -1.12], ["F", 10.95, 1.63, 1.93], ["F", 3.24, 0.45, -0.4], ["F", 3.56, -1.22, 1.43], ["Cu", 16.05, -3.58, -8.91], ["Cu", 16.04, -5.38, -7.09], ["Cu", 16.01, -7.18, -5.35], ["Cu", 14.23, -10.75, -3.56], ["Cu", 16.01, -8.97, -3.56], ["Cu", 17.79, -7.18, -3.56], ["Cu", 14.23, -12.54, -1.76], ["Cu", 16.01, -10.77, -1.77], ["Cu", 17.79, -8.98, -1.78], ["Cu", 10.66, -5.39, -8.92], ["Cu", 12.44, -3.6, -8.9], ["Cu", 14.23, -1.81, -8.91], ["Cu", 8.88, -8.98, -7.13], ["Cu", 10.65, -7.18, -7.13], ["Cu", 12.43, -5.39, -7.12], ["Cu", 14.22, -3.59, -7.13], ["Cu", 8.88, -10.76, -5.35], ["Cu", 10.67, -8.97, -5.35], ["Cu", 12.44, -7.18, -5.35], ["Cu", 14.22, -5.4, -5.34], ["Cu", 16.0, -3.6, -5.34], ["Cu", 8.89, -12.55, -3.57], ["Cu", 10.66, -10.75, -3.57], ["Cu", 12.45, -8.96, -3.56], ["Cu", 14.23, -7.18, -3.56], ["Cu", 16.01, -5.39, -3.56], ["Cu", 8.84, -14.29, -1.75], ["Cu", 10.68, -12.54, -1.78], ["Cu", 12.46, -10.75, -1.78], ["Cu", 14.24, -8.96, -1.78], ["Cu", 16.02, -7.18, -1.78], ["Cu", 14.23, -10.75, 0.01], ["Cu", 16.01, -8.97, 0.0], ["Cu", 17.79, -7.18, 0.0], ["Cu", 5.35, -7.16, -8.87], ["Cu", 7.12, -5.32, -8.86], ["Cu", 8.89, -3.58, -8.9], ["Cu", 5.35, -8.99, -7.12], ["Cu", 7.11, -7.16, -7.07], ["Cu", 8.89, -5.38, -7.11], ["Cu", 10.67, -3.59, -7.12], ["Cu", 12.45, -1.8, -7.13], ["Cu", 14.23, 0.0, -7.13], ["Cu", 5.34, -10.78, -5.34], ["Cu", 7.11, -8.98, -5.35], ["Cu", 8.89, -7.18, -5.34], ["Cu", 10.66, -5.39, -5.34], ["Cu", 12.45, -3.6, -5.34], ["Cu", 14.24, -1.84, -5.38], ["Cu", 7.11, -10.77, -3.56], ["Cu", 8.89, -8.97, -3.56], ["Cu", 10.66, -7.18, -3.56], ["Cu", 12.44, -5.39, -3.55], ["Cu", 14.22, -3.6, -3.56], ["Cu", 7.11, -12.56, -1.78], ["Cu", 8.89, -10.76, -1.78], ["Cu", 10.67, -8.97, -1.78], ["Cu", 12.45, -7.18, -1.77], ["Cu", 14.23, -5.4, -1.78], ["Cu", 16.01, -3.6, -1.78], ["Cu", 7.11, -14.37, 0.0], ["Cu", 8.89, -12.54, 0.01], ["Cu", 10.67, -10.76, 0.0], ["Cu", 12.45, -8.97, 0.01], ["Cu", 14.23, -7.18, 0.0], ["Cu", 16.01, -5.39, 0.0], ["Cu", 12.45, -10.76, 1.79], ["Cu", 14.23, -8.97, 1.78], ["Cu", 16.01, -7.18, 1.79], ["Cu", 3.56, -7.2, -7.13], ["Cu", 5.34, -5.38, -7.12], ["Cu", 7.11, -3.57, -7.1], ["Cu", 5.33, -7.19, -5.34], ["Cu", 7.11, -5.37, -5.32], ["Cu", 8.9, -3.58, -5.33], ["Cu", 10.67, -1.79, -5.33], ["Cu", 12.43, 0.0, -5.36], ["Cu", 5.34, -8.99, -3.56], ["Cu", 7.12, -7.18, -3.56], ["Cu", 8.89, -5.38, -3.56], ["Cu", 10.67, -3.6, -3.55], ["Cu", 12.43, -1.82, -3.55], ["Cu", 5.33, -10.77, -1.78], ["Cu", 7.11, -8.98, -1.78], ["Cu", 8.89, -7.18, -1.78], ["Cu", 10.67, -5.39, -1.77], ["Cu", 12.45, -3.6, -1.78], ["Cu", 14.23, -1.82, -1.76], ["Cu", 7.11, -10.77, 0.0], ["Cu", 8.89, -8.97, 0.0], ["Cu", 10.67, -7.18, 0.0], ["Cu", 12.45, -5.38, 0.0], ["Cu", 14.23, -3.6, 0.01], ["Cu", 7.1, -12.56, 1.78], ["Cu", 8.88, -10.76, 1.79], ["Cu", 10.67, -8.97, 1.78], ["Cu", 12.45, -7.18, 1.78], ["Cu", 14.23, -5.39, 1.78], ["Cu", 16.01, -3.59, 1.79], ["Cu", 12.44, -8.97, 3.57], ["Cu", 14.23, -7.18, 3.57], ["Cu", 16.01, -5.38, 3.56], ["Cu", 3.57, -5.4, -5.36], ["Cu", 5.33, -3.59, -5.33], ["Cu", 7.11, -1.8, -5.34], ["Cu", 3.57, -7.21, -3.56], ["Cu", 5.32, -5.39, -3.56], ["Cu", 7.11, -3.58, -3.55], ["Cu", 8.89, -1.79, -3.54], ["Cu", 10.67, 0.0, -3.55], ["Cu", 12.45, 1.81, -3.55], ["Cu", 5.33, -7.19, -1.79], ["Cu", 7.12, -5.39, -1.78], ["Cu", 8.89, -3.59, -1.77], ["Cu", 10.68, -1.8, -1.78], ["Cu", 12.44, -0.01, -1.77], ["Cu", 5.33, -8.98, 0.0], ["Cu", 7.11, -7.18, 0.0], ["Cu", 8.88, -5.38, 0.0], ["Cu", 10.67, -3.59, 0.0], ["Cu", 12.45, -1.8, 0.0], ["Cu", 14.23, -0.01, 0.0], ["Cu", 5.33, -10.77, 1.78], ["Cu", 7.11, -8.98, 1.78], ["Cu", 8.89, -7.18, 1.78], ["Cu", 10.67, -5.38, 1.77], ["Cu", 12.45, -3.59, 1.78], ["Cu", 14.24, -1.81, 1.79], ["Cu", 7.11, -10.78, 3.57], ["Cu", 8.89, -8.97, 3.56], ["Cu", 10.67, -7.18, 3.55], ["Cu", 12.45, -5.38, 3.56], ["Cu", 14.24, -3.59, 3.57], ["Cu", 12.47, -7.19, 5.32], ["Cu", 14.22, -5.38, 5.35], ["Cu", 16.02, -3.59, 5.35], ["Cu", 5.34, -12.55, 3.56], ["Cu", 3.56, -3.59, -3.56], ["Cu", 5.32, -1.79, -3.55], ["Cu", 7.11, -0.03, -3.57], ["Cu", 3.55, -5.41, -1.8], ["Cu", 5.34, -3.63, -1.8], ["Cu", 7.09, -1.79, -1.77], ["Cu", 8.89, -0.01, -1.77], ["Cu", 10.68, 1.79, -1.76], ["Cu", 12.47, 3.58, -1.76], ["Cu", 3.55, -7.19, -0.01], ["Cu", 5.34, -5.4, 0.0], ["Cu", 7.09, -3.58, 0.0], ["Cu", 8.89, -1.79, 0.0], ["Cu", 10.66, 0.0, -0.01], ["Cu", 12.5, 1.8, -0.02], ["Cu", 5.33, -7.19, 1.78], ["Cu", 7.12, -5.39, 1.78], ["Cu", 8.88, -3.58, 1.77], ["Cu", 10.67, -1.8, 1.78], ["Cu", 12.48, -0.04, 1.78], ["Cu", 5.34, -8.98, 3.57], ["Cu", 7.11, -7.17, 3.54], ["Cu", 8.89, -5.37, 3.55], ["Cu", 10.67, -3.58, 3.55], ["Cu", 12.45, -1.8, 3.57], ["Cu", 14.24, 0.0, 3.57], ["Cu", 5.35, -10.79, 5.34], ["Cu", 7.12, -8.96, 5.32], ["Cu", 8.89, -7.17, 5.31], ["Cu", 10.66, -5.32, 5.3], ["Cu", 12.45, -3.58, 5.35], ["Cu", 14.24, -1.79, 5.35], ["Cu", 12.49, -5.36, 7.15], ["Cu", 14.24, -3.58, 7.13], ["Cu", 1.77, -3.64, -1.82], ["Cu", 5.36, 0.03, -1.81], ["Cu", 3.56, -3.71, 0.02], ["Cu", 5.33, -1.78, 0.02], ["Cu", 7.09, 0.01, 0.0], ["Cu", 8.9, 1.79, 0.02], ["Cu", 10.67, 3.58, 0.01], ["Cu", 3.56, -5.4, 1.8], ["Cu", 5.32, -3.6, 1.79], ["Cu", 7.08, -1.8, 1.78], ["Cu", 8.87, 0.0, 1.77], ["Cu", 3.56, -7.19, 3.57], ["Cu", 5.33, -5.38, 3.56], ["Cu", 7.11, -3.58, 3.55], ["Cu", 8.88, -1.78, 3.54], ["Cu", 10.66, -0.02, 3.58], ["Cu", 5.34, -7.18, 5.34], ["Cu", 7.12, -5.36, 5.33], ["Cu", 8.89, -3.57, 5.34], ["Cu", 10.67, -1.79, 5.34], ["Cu", 5.3, -8.99, 7.07], ["Cu", 7.16, -7.09, 7.04], ["Cu", 8.89, -5.34, 7.13], ["Cu", 1.79, -1.82, 0.04], ["Cu", 5.36, 1.82, 0.0], ["Cu", 1.8, -3.61, 1.8], ["Cu", 5.32, 0.04, 1.79], ["Cu", 3.56, -3.59, 3.56], ["Cu", 3.56, -5.39, 5.35], ["Cu", 3.56, -7.18, 7.13], ["Cu", 12.46, 5.37, 0.01]]}, "notes_on_the_results": {"doubts": ["In the relaxation up to 3 of a cell's atoms on sites moved by over 0.6 Å, so many of its defects may have changed their form, and the name says only how they began."]}, "run_times": ["relaxations with the learned potential PET-MAD, and not DFT, 4 runs (208 atoms): 34 to 61 s each on 4 vCPUs (AMD EPYC, Intel Xeon).", "PBEsol relaxation, in VASP, 5 runs (208 atoms): 1,189 to 12,959 s each on 32 vCPUs (AMD EPYC, Intel Xeon).", "r²SCAN single point with optical matrix elements, in VASP, 6 runs (208 atoms): 2,361 to 5,677 s each on 32 vCPUs (AMD EPYC).", "PBEsol single point with optical matrix elements, in VASP, 6 runs (208 atoms): 2,373 to 3,491 s each on 32 vCPUs (AMD EPYC, Intel Xeon).", "LDA single point with optical matrix elements, in VASP, 6 runs (208 atoms): 1,741 to 3,596 s each on 32 vCPUs (AMD EPYC, Intel Xeon)."]}